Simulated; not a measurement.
{"formula": "ZnTiO3", "space_group": "R3c", "property": "surface energy and band edges", "of": {"face": "(0 1 -1 5)", "terminations": ["O, with Zn at 0.30 Å beneath it as cut", "O, with TiO at 0.35 Å beneath it as cut"]}, "method": {"name": "r²SCAN on a slab, with HSE06 for the band edges that are marked so", "program": "dft", "known_error": "We haven't tested such a face's values against measurement."}, "notes": ["The cut breaks 11.4 Ti–O (1.86 to 2.12 Å) and 11.4 Zn–O (2.01 to 2.24 Å) bonds per nm², for the two new faces together.", "The slab's two sides differ, so its energy and stress are their means, and any pair of numbers is in the order of the terminations.", "The slab is bare and stoichiometric. A learned potential (PET-OMat) chose its cut and starting positions, from which r²SCAN relaxed it, with its middle held. A reconstruction may have been missed.", "The remaining notes are on the crystal's structure and ground state.", "A real form can lie above another if it is made at high pressure or temperature. DFT can also misrank two forms, as r²SCAN puts rutile above anatase, and hcp Co above bcc.", "In a wide-gap oxide of Ti, V, Nb, Ta, Mo or W, the gap in r²SCAN is typically 0 to 15% below the measured edge of absorption, by our tests."], "caution": "Some of these results are doubtful; see the notes after them.", "values": {"mean_surface_energy_J_per_m2": 1.2, "ionisation_energy_eV": null, "electron_affinity_eV": null, "mean_tensile_surface_stress_averaged_over_directions_N_per_m": 0.4, "outer_atoms_move_out_from_slab_middle_A": [{"O": 0.36}, {"O": 0.1}]}, "structure": {"cell": {"a": 5.084, "c": 13.745}, "sites": [["Zn", "6a", 0, 0, 0], ["Ti", "6a", 0, 0, 0.2206], ["O", "18b", 0.0431, 0.3434, 0.2833]], "relaxed_in": "r²SCAN", "starting_structure": "a calculated one from the Materials Project", "slab": {"atoms": 80, "thickness_A": 18.7, "surface_cell": {"a": 5.08, "b": 9.02, "gamma": 73.6}}}, "ground_state": {"method": "r²SCAN", "program": "dft", "energy_above_hull_meV_per_atom": 35, "magnetic_order": "none"}, "notes_on_the_results": {"notes": ["Once relaxed, the slab seems to have an electric field inside, which tilts its levels from one face to the other. So its levels are unreliable, and aren't given as values.", "Relaxing moves O atoms by up to 1.3 Å, so the values are of a face that has rearranged, and may no longer end as it was cut.", "The remaining notes are on the crystal's structure and ground state.", "Another structure of this formula, one from the Materials Project in space group R-3, lies 26 meV per atom below the crystal."]}, "run_times": {"this_property": ["The learned potential PET-OMat, first guess at the structure, which DFT may not use (10 atoms): 9 s on 4 vCPUs (Intel Xeon).", "The learned potential PET-OMat, screening and relaxations of candidate slabs, 5 runs (at most 128 atoms): from 88 s (1 face) to 12 min (13 faces) on 16 vCPUs, summing to 18 min.", "r²SCAN single point, 18 runs: from 25 s (50 atoms, 6 k-points, cell with vacuum) to 23 min (120 atoms, 36 k-points, cell with vacuum) on 16 vCPUs, summing to 59 min.", "r²SCAN single point, 7 runs: from 10 s (10 atoms, 96 k-points) to 80 s (50 atoms, 6 k-points, cell with vacuum) on 4 vCPUs (AMD EPYC), summing to 3.5 min.", "r²SCAN single point (120 atoms, 9 k-points, cell with vacuum): 20 min on 32 vCPUs (Intel Xeon).", "r²SCAN relaxation in a fixed cell, 6 runs (cell with vacuum): from 3.1 min (70 atoms, 9 k-points, 5 steps) to 8.7 min (80 atoms, 8 k-points, 13 steps) on 16 vCPUs, summing to 35 min.", "r²SCAN single point with band energies, 3 runs (12 k-points, cell with vacuum): from 4.3 min (70 atoms, bands at 29 k-points) to 5.1 min (80 atoms, bands at 22 k-points) on 16 vCPUs (AMD EPYC), summing to 14 min.", "r²SCAN single point with band energies (10 atoms, 4×4×4 k-mesh, bands at 1 k-point): 3 s on 4 vCPUs (AMD EPYC).", "HSE06 single point with band energies (10 atoms, 4×4×4 k-mesh, bands at 2 k-points): 11 s on 16 vCPUs (AMD EPYC).", "HSE06 single point, 3 runs (50 atoms, 6 k-points, cell with vacuum): 6.3 to 10 min each on 16 vCPUs (AMD EPYC), summing to 26 min.", "Together these used 52 vCPU-hours.", "These runs were for 6 cuts of its faces together."]}}